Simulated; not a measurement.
{"formula": "PtSe2", "space_group": "P-3m1", "property": "one free layer's structure and bands, and the energy to peel it off the crystal", "method": {"name": "r²SCAN+rVV10, with HSE06 for the gap that is marked so", "program": "dft", "known_error": "In our tests its exfoliation energies lay within the wide scatter of measurements for three crystals and 35% under the one measurement for a fourth, the gaps of 11 monolayers were on average a fifth narrower than tunnelling spectra give on a substrate (which itself narrows them), and the ionisation energies of three dichalcogenides were within 0.15 eV of the usual values on a substrate, so that with the narrow gaps their affinities came out 0.4 to 0.6 eV too large, while wide-gap BN's ionisation energy was 1.5 eV too small. Those tests were all without HSE06."}, "notes": ["Here k is in the reciprocal vectors of the layer's cell.", "The layer's other figures leave out spin–orbit coupling.", "The shortest contact between the crystal's layers is Se–Se.", "The layer was relaxed with about 14 Å of vacuum between its images, keeping its symmetry, and wasn't tested for distortions or unstable vibrations. Its cell is converged to about 0.3% by its stress, with any steps made between relaxations in fixed cells.", "The space group and the ground state are the bulk crystal's, as are the sizes of the errors in the later notes, though their warnings about the method hold for the layer too."], "caution": "Some of these results are doubtful; see the notes after them.", "values": {"exfoliation_energy_meV_per_Å2": 22.1, "exfoliation_energy_meV_per_atom": 89, "layer_band_gap_eV": 1.57, "layer_gap_is_direct": false, "layer_least_direct_gap_eV": 1.8, "layer_valence_top_at": "a point near k = (0.06, 0.03)", "layer_conduction_bottom_at": "a point 0.5 of the way from Γ to M", "layer_band_gap_hse06_eV": 1.93, "layer_band_gap_with_spin_orbit_eV": 1.39, "layer_ionisation_energy_eV": 5.96, "layer_electron_affinity_eV": 4.39, "layer_magnetic_order": "none", "layer_thickness_between_outermost_nuclei_Å": 2.65, "layer_strain_when_freed_percent": -1.2, "layer_spacing_in_the_crystal_Å": 5.27, "shortest_contact_between_layers_Å": 3.43}, "structure": {"free_layer": {"layer_group_in_its_standard_setting": "p-3m1", "cell": {"a": 3.684, "b": 3.684, "gamma": 120.0}, "columns": ["element", "x", "y", "height_Å"], "atoms": [["Pt", 0.0, 0.0, 0.0], ["Se", 0.3333, 0.6667, -1.325], ["Se", 0.6667, 0.3333, 1.325]], "relaxed_in": "r²SCAN+rVV10"}, "bulk_crystal": {"cell": {"a": 3.729, "c": 5.27}, "sites": [["Pt", "1a", 0, 0, 0], ["Se", "2d", "1/3", "2/3", 0.2465]], "relaxed_in": "r²SCAN+rVV10", "starting_structure": "a calculated one from the Open Quantum Materials Database"}}, "ground_state": {"method": "r²SCAN+rVV10", "program": "dft", "energy_above_hull_meV_per_atom": 0, "magnetic_order": "none"}, "notes_on_the_results": {"notes": ["Where the edges lie is less sure than the gap, since other valleys may come close.", "In HSE06, by the DFT code, at the same positions and without spin–orbit coupling, the layer's gap is 1.93 eV, indirect by 0.34 eV. The crystal's gap in HSE06 is zero.", "In the DFT code's r²SCAN+rVV10, the layer's gap is 1.39 eV with spin–orbit coupling and 1.57 eV without.", "The remaining notes are on the crystal's structure and ground state.", "The crystal's relaxation moved far from the starting structure.", "The crystal's relaxation began in space group C2/m with 3 atoms in the primitive cell, and ended within 0.03 Å of the higher symmetry of space group P-3m1."]}, "run_times": {"this_property": ["r²SCAN+rVV10 single point, 5 runs (3 atoms, 2,925 k-points): 9 to 16 s each on 16 vCPUs (AMD EPYC), summing to 58 s.", "r²SCAN+rVV10 single point, 3 runs (3 atoms, cell with vacuum): from 6 s (36 k-points) to 9 s (225 k-points) on 4 vCPUs, summing to 22 s.", "r²SCAN+rVV10 relaxation in a fixed cell, 3 runs (3 atoms, 225 k-points, cell with vacuum, 4 steps): 7 to 9 s each on 4 vCPUs (AMD EPYC), summing to 24 s.", "r²SCAN+rVV10 single point with band energies, 12 runs (3 atoms, 36 k-points, cell with vacuum): from 4 s (bands at 15 k-points) to 10 s (bands at 26 k-points) on 4 vCPUs, summing to 79 s.", "HSE06 single point with band energies, 2 runs (3 atoms): 14 s (72 k-points, bands at 7 k-points, cell with vacuum) and 16 s (245 k-points, bands at 6 k-points) on 16 vCPUs (AMD EPYC).", "HSE06 single point (3 atoms, 245 k-points): 23 s on 16 vCPUs (AMD EPYC).", "r²SCAN+rVV10+SOC single point with band energies (3 atoms, 36 k-points, bands at 15 k-points, cell with vacuum): 13 s on 4 vCPUs (Intel Xeon).", "r²SCAN+rVV10+SOC single point with band energies (3 atoms, 36 k-points, with a search for the band edges over many further k-points, cell with vacuum): 5 s on 16 vCPUs (AMD EPYC).", "Together these used 40 vCPU-minutes."]}}